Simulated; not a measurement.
{"material": "amorphous Ga₁₉Si₁₁Te₅₁Se₁₉", "nominal_atomic_percent": {"Ga": 19.0, "Se": 19.0, "Si": 11.0, "Te": 51.0}, "how_its_cells_were_made": "A learned potential (a NEP) cooled 6 melts of about 100 atoms (starting temperature 1200 K) at 0.7 K/ps, under 0.3 GPa, and another, PET-MAD, annealed them. VASP, in r²SCAN+rVV10 without spin, then relaxed each glass's atoms and volume at 0 K. The melts were cooled under a load, which was chosen to bring six trial glasses near their measured densities. So fast a quench leaves more disorder than a real glass has, and the composition may really crystallise or unmix.", "cell": "Number 1 of 6. One cell's values scatter about the glass's.", "atoms_in_the_cell": {"Ga": 18, "Se": 19, "Si": 11, "Te": 50}, "structure": {"method": "A learned potential's quench, last relaxed in r²SCAN+rVV10 by our DFT code.", "cubic_cell_side_angstrom": 14.79, "positions_angstrom": {"Ga": [[11.2, 11.05, 1.64], [7.56, 5.5, 13.2], [3.22, 1.61, 5.04], [4.58, 4.26, 7.73], [7.43, 10.45, 8.29], [3.27, 13.1, 13.47], [7.82, 9.46, 11.44], [5.8, 7.02, 10.01], [14.36, 0.07, 13.06], [12.81, 6.54, 1.37], [4.24, 8.12, 3.19], [3.68, 11.58, 1.87], [2.09, 10.21, 5.17], [4.4, 3.46, 11.5], [8.92, 10.69, 4.86], [11.34, 13.73, 4.61], [2.26, 5.45, 5.38], [10.35, 0.78, 12.48]], "Se": [[0.54, 5.24, 3.75], [12.5, 11.7, 3.7], [10.32, 1.47, 6.73], [7.79, 10.23, 13.71], [6.01, 6.52, 2.62], [0.03, 10.21, 6.36], [11.49, 0.83, 3.17], [14.76, 5.81, 0.17], [2.45, 7.97, 1.59], [10.07, 12.98, 0.7], [12.78, 10.19, 0.01], [13.76, 2.94, 5.85], [9.43, 2.41, 10.98], [2.98, 4.18, 1.28], [10.8, 1.7, 14.62], [5.75, 6.31, 7.79], [12.97, 13.98, 6.52], [13.47, 8.46, 2.7], [13.64, 11.66, 9.44]], "Si": [[1.51, 5.9, 1.82], [13.2, 10.05, 11.03], [6.09, 11.74, 13.74], [11.94, 8.0, 4.29], [10.18, 3.71, 6.31], [11.52, 14.73, 1.09], [11.2, 3.48, 10.16], [12.13, 4.47, 5.23], [0.73, 10.84, 8.41], [5.02, 5.11, 1.16], [12.56, 1.34, 6.98]], "Te": [[5.39, 10.48, 3.43], [8.08, 3.99, 5.0], [1.18, 13.12, 12.04], [5.32, 6.8, 14.02], [6.71, 13.38, 0.82], [1.46, 1.15, 3.13], [11.79, 11.42, 12.71], [4.4, 3.99, 5.03], [1.48, 8.67, 9.56], [12.36, 4.65, 12.06], [5.66, 2.58, 9.39], [6.59, 3.0, 12.99], [11.05, 7.31, 14.33], [3.84, 10.55, 14.2], [11.68, 4.51, 2.76], [1.98, 1.54, 7.41], [5.28, 13.16, 11.82], [3.32, 7.87, 5.65], [13.87, 6.11, 10.3], [8.64, 14.31, 9.31], [10.09, 5.0, 8.48], [4.02, 14.13, 1.1], [0.57, 9.29, 12.08], [13.85, 13.94, 0.62], [13.22, 1.95, 9.44], [0.62, 13.64, 4.28], [3.85, 6.08, 11.71], [1.25, 11.2, 2.8], [8.88, 13.22, 5.19], [8.75, 13.55, 11.99], [1.86, 4.34, 7.87], [7.68, 8.91, 6.23], [6.99, 1.66, 6.25], [6.54, 12.94, 8.28], [5.52, 9.63, 10.11], [9.35, 5.17, 0.17], [8.24, 6.8, 11.08], [6.45, 3.03, 0.98], [9.01, 9.74, 2.38], [9.61, 10.48, 9.84], [12.79, 6.68, 6.24], [5.46, 0.3, 4.49], [12.42, 14.49, 11.19], [3.91, 11.78, 6.18], [2.41, 12.71, 8.39], [11.45, 10.18, 5.56], [9.83, 7.1, 3.21], [2.45, 1.8, 11.42], [11.88, 8.14, 9.95], [0.54, 2.49, 13.25]]}}, "density": {"method": "The volume that VASP's r²SCAN+rVV10 gave after the learned potential's quench.", "known_error": "It was about 4% under the measured density in 32 chalcogenide glasses and films.", "g_per_cm3": 4.85}, "thermal_conductivity": {"method": "Calculated by the harmonic theory of Allen and Feldman, in r²SCAN+rVV10 without spin, by our plane-wave PAW DFT code. That relaxed the cell's atoms again at its volume, to 0.003 eV/Å, and found its force constants by perturbation theory, at 420 eV and Γ. They were interpolated to 4×4×4 wavevectors. The long-ranged forces of the Born charges are left out in this cell, where the filled and empty levels at that k-point, which may be a defect's, lie within 0.5 eV, and the levels there are smeared by 0.05 eV. A mode's diffusivity sums its couplings to the others by the heat flux, and we gave that sum's delta function a Gaussian's standard deviation of 0.37 meV, which is four spacings of the lower half of the modes. The modes have Bose–Einstein statistics, and the structure is frozen at every temperature. Anharmonicity, the long free paths of sound waves, any electrons' heat and a film's interfaces are left out.", "known_error": "It usually reads low, and it failed its check on changes. For about 35 chalcogenide glasses and films at room temperature, it gave a median of about 0.75 of the measured value, and 0.6 to 1.15 for eight in ten. Most bulk selenides read about 0.7, as did Ge₂Sb₂Te₅, the best-measured film, while one laboratory's films and two Te-rich glasses mostly read high. It followed the changes among bulk Ge–Ga–Se glasses, but among like tellurides it did worse than assuming none. Other temperatures are unchecked, and many such glasses soften or crystallise below 600 K.", "at_300_k_w_per_m_k": 0.118, "along_x_y_and_z_at_300_k_w_per_m_k": [0.108, 0.12, 0.127], "by_temperature_w_per_m_k": {"100 K": 0.111, "150 K": 0.115, "200 K": 0.117, "250 K": 0.118, "300 K": 0.118, "400 K": 0.119, "500 K": 0.119, "600 K": 0.119}}, "run_times": ["r²SCAN+rVV10 relaxation, perturbation theory and Allen–Feldman sums in our DFT code (98 atoms): 3,551 s on 16 vCPUs (AMD EPYC)."]}